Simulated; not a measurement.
{"formula": "Ti4CrRh3", "space_group": "P4/mmm", "property": "magnetic moments under pressure", "method": {"name": "r²SCAN, from cells of slightly less and more volume with the shape and atoms relaxed, at 0 K", "program": "dft", "known_error": "In our tests of r²SCAN on three strongly magnetic metals, the net moment's fall with pressure was within 12% of the measured one in two of them, but three times too small in YFe₂, and in 29 crystals whose d ln m/d ln V was 1 or more, another meta-GGA found no magnetic order in half, and typically differed by a factor of two in the rest."}, "notes": ["The remaining notes are on the crystal's structure and ground state.", "r²SCAN puts the magnetic metals Cr, Fe and Co too low in energy beside many of their compounds, so one that has been made can seem unstable, most of all where that element is among its competing phases.", "r²SCAN can give a metal moments that are too large, or that the real one lacks, and can choose the wrong order."], "caution": "The crystal's structure or ground state is in some doubt; see the notes after the results.", "structure": {"cell": {"a": 3.085, "c": 12.2}, "sites": [["Ti", "2g", 0, 0, 0.1186], ["Ti", "2g", 0, 0, 0.3737], ["Cr", "1c", 0.5, 0.5, 0], ["Rh", "1d", 0.5, 0.5, 0.5], ["Rh", "2h", 0.5, 0.5, 0.2525]], "relaxed_in": "r²SCAN", "starting_structure": "a guess, made by putting other elements into a known structure and scaling its cell"}, "values": {"log_moment_slope_with_log_volume": 6.81, "hydrostatic_bulk_modulus_GPa": 183}, "ground_state": {"method": "r²SCAN", "program": "dft", "energy_above_hull_meV_per_atom": 32, "magnetic_order": "ferromagnetic", "kind_of_order_is_decided_in_this_method": false}, "notes_on_the_results": {"notes": ["With 2% less and more volume (steps of 0.02 in ln V), and the shape and atoms relaxed, in the same magnetic order, the pressure changes by +3.84 and −3.47 GPa, which is a bulk modulus of 183 GPa. Each 1% of volume changes a by 0.36% and c by 0.28%.", "The integral of the spin density's size, which is 0.27 μB per atom, changes by −12.84% when squeezed and by +14.38% when stretched, so d ln m/d ln V is 6.81. The net moment changes by −0.030 and +0.036 μB per formula unit.", "The remaining notes are on the crystal's structure and ground state.", "The magnetic order is undecided, since the lowest states are too close to rank with confidence."]}, "run_times": {"this_property": ["r²SCAN relaxation in a fixed cell, 7 runs (8 atoms, 768 k-points, spin-polarised): from 16 s (3 steps) to 47 s (4 steps) on 16 vCPUs, summing to 3.2 min."]}}